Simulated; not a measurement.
{"step": "Ti(NH2)Br2* → Ti(NH)Br2* + H*", "face": "TiN(100)", "about": "Part of a network of reactions for the thermal atomic layer deposition of TiN on itself. The slab was cut from the crystal at rev-vdW-DF2's lattice (a = 4.230 Å), and is 6.4 Å thick, with its lowest 50% of atoms held and N and Ti outermost. In rev-vdW-DF2 it had the lowest surface energy of 6 endings with the film's own formula, of 6 low-index faces that aren't polar, each in its smallest cell. In rev-vdW-DF2's tests of this slab with Cl, CO and an adatom, a finer k-mesh than the energies' moved an energy of adsorption by up to 0.03 eV (1.4%), a wider cell (where the site was the same) by 0.010 eV (0.5%), and more held layers by 0.12 eV (6.2%), where the percentages are of those energies' mean size. Its low work function can bring the program's warning of density in the vacuum, but 7.5 Å more vacuum moved the energies of NH₃, NH₂ and Br by under 0.001 eV (0.1% of their binding). Vibrations are taken on a rigid slab, so by the reduced mass the stretch of a bond to one of its N, other than H's, can be a quarter or more too low.", "method": "Plane-wave PAW DFT in our DFT code. rev-vdW-DF2 made the structures and vibrations, from starts that learned potentials proposed, and r²SCAN+rVV10, optB88-vdW and RPBE are single points on those structures. optB88-vdW is close kin to rev-vdW-DF2, so their agreement shows little, and RPBE has no dispersion, so it binds large fragments too weakly. A star marks what is adsorbed. Each fragment is alone in its cell on a clean face, where a film that grows is crowded and rough. Energies are electronic, with no zero-point energy unless they say so. The slab is Ti48N48, with its lowest 48 atoms held, in a cell of 1.07 nm² by 22.5 Å, with a dipole correction. Its k-mesh is 2×2 shifted for structures and 3×3 for energies, which are extrapolated from a Gaussian smearing of 0.2 eV. Each energy had a search for lower electronic states. rev-vdW-DF2's also tested for a magnet, and the other methods have spin only where it found one. Wavenumbers are with the slab held still, so by the reduced mass the stretch of a bond to one of its atoms is too low, by up to about half where that atom is much the lighter. Reactants and products are each at their lowest found, and apart, from runs that aren't among those timed here. Atoms count as bonded within 1.22 times the sum of their covalent radii plus 0.1 Å, and hollows of different stacking aren't told apart.", "search": "The learned potential PET-MAD began 18 scans and 40 guesses with the bonds half made, and refined the lowest, which it also tried at 24 other places. Another learned potential climbed from 32 copies of the lowest tops. DFT tried 1 of the lowest paths, and a lower one may exist. Moves between sites and conformers are taken to be faster than the step. One calculator jumped between all these structures, which is the likely cause of any warning on its trajectory's energy.", "known_errors": ["Against 15 barriers of small molecules on Ru, Rh, Ir and NiAl, derived from measurements (three are those of functionals that match molecular beams, one of them RPBE), the mean absolute error was 0.41 eV (46% of the mean size) in rev-vdW-DF2, 0.50 (55%) in r²SCAN+rVV10, 0.35 (39%) in optB88-vdW and 0.16 (18%) in RPBE. On average rev-vdW-DF2 put the 7 from the gas 0.56 eV (77%) too low, the 5 splittings on the surface 0.29 eV (31%) too low and the 3 recombinations 0.28 eV (22%) too high. In rev-vdW-DF2, 29 differences between them of over 0.2 eV (0.87 on average) were 58% off, and 86% had the right sign. So rev-vdW-DF2 missed our pass mark (0.2 eV and 25%, with differences under 50% off and 85% right in sign). RPBE met it. Trends between faces are barely tested. No measured case had a halogen, a precursor or a large ligand, or was on Mo or a silicide.", "In all 26 whole reactions that were checked against tabulated enthalpies (of metal halides, carbonyls and RuO₄), all four methods put the way from the gaseous precursor to the film too far uphill, by a mean 1.6 to 1.9 eV a molecule (47% to 57% of the mean size). Their spread doesn't show this error, and how it's shared among the steps is unknown.", "A random 162 steps were searched again on PET-MAD alone, about three times as hard and from another seed. In rev-vdW-DF2 its top was over 0.1 eV lower (about 14% of a typical barrier) in 24, and that much higher in 11. Only 10 of the lower ones were converged saddles that lead to the products, and those were at most 0.5 eV lower.", "As a test of the program alone, VASP made r²SCAN+rVV10 single points on the same structures for 1099 steps of smaller fragments without spin. Its barriers differed from our DFT code's by a mean 0.004 eV (0.6% of their mean size), and by at most 0.03."], "outcome": "The top is a saddle that was converged on DFT's forces, with a negative curvature along its mode. DFT relaxations from its two sides gave the structures before and after it. Those could stop at 0.05 eV/Å, so either may be a shelf and no true minimum.", "top_above_the_reactants_eV": {"rev-vdW-DF2": 0.98, "r²SCAN+rVV10": 0.99, "optB88-vdW": 1.03, "RPBE": 1.03, "range": "0.05 eV, 5% of their mean size (0.05 eV without RPBE)"}, "reaction_energy_eV": {"rev-vdW-DF2": 0.41, "r²SCAN+rVV10": 0.24, "optB88-vdW": 0.32, "RPBE": 0.32, "range": "0.17 eV, 53% of their mean size (0.17 eV without RPBE)", "signs": "agree"}, "rates": {"about": "By transition-state theory, at kT/h over the highest in free energy of the top and the two sides, with no tunnelling, diffusion or count of equivalent paths. Where two fragments meet, a constant is per site, and is to be multiplied by both coverages. The adsorbate's atoms vibrate harmonically on a rigid slab, with imaginary modes and those under 50 cm⁻¹ raised to that, which understates the entropy of what is loosely bound.", "°C": [200, 300, 400], "forward": {"rev-vdW-DF2_zero_point_change_to_the_top_eV": -0.16, "rev-vdW-DF2_prefactor_over_the_top_at_300_°C_per_s": "3.4e+12", "log10_rate_constant_per_s": {"rev-vdW-DF2": [3.8, 5.3, 6.4], "r²SCAN+rVV10": [3.6, 5.2, 6.3], "optB88-vdW": [3.2, 4.9, 6.0], "RPBE": [3.2, 4.8, 6.0], "range": [0.6, 0.5, 0.4], "range_without_RPBE": [0.6, 0.4, 0.4]}}, "backward": {"rev-vdW-DF2_zero_point_change_to_the_top_eV": 0.02, "rev-vdW-DF2_prefactor_over_the_top_at_300_°C_per_s": "3.7e+12", "log10_rate_constant_per_s": {"rev-vdW-DF2": [6.4, 7.5, 8.2], "r²SCAN+rVV10": [4.3, 5.8, 6.8], "optB88-vdW": [4.8, 6.1, 7.1], "RPBE": [4.8, 6.2, 7.1], "range": [2.1, 1.7, 1.4], "range_without_RPBE": [2.1, 1.7, 1.4]}}}, "in_rev-vdW-DF2": {"apart": {"Ti(NH2)Br2*": "Ti to 1 N and 4 Ti; Br to 1 Ti (×2); N to 1 Ti", "Ti(NH)Br2*": "Ti to 1 N and 4 Ti; Br to 1 Ti (×2); N to 1 Ti", "H*": "H to 1 Ti"}, "along_the_path": {"before": {"eV_against_the_top_on_the_structures_mesh": -0.89, "parting_N4–H5_Å": 1.02, "bonded": "Ti to 1 N and 4 Ti; Br to 1 Ti (×2); N to 1 Ti"}, "top": {"eV_against_the_top_on_the_structures_mesh": 0.0, "parting_N4–H5_Å": 1.39, "bonded": "Ti to 1 N and 4 Ti; Br to 1 Ti (×2); N to 1 Ti; H to 1 N and 1 Ti"}, "after": {"eV_against_the_top_on_the_structures_mesh": -0.17, "parting_N4–H5_Å": 1.94, "bonded": "Ti to 1 N and 4 Ti; Br to 1 Ti (×2); N to 1 Ti; H to 1 N"}}, "at_the_top": {"bonds_to_the_slab_Å": {"Ti1–N(s)": [1.94], "Ti1–Ti(s)": [2.88, 2.92, 3.1, 3.25], "Br2–Ti(s)": [2.78], "Br3–Ti(s)": [2.89], "N4–Ti(s)": [2.24], "H5–N(s)": [1.24], "H5–Ti(s)": [2.1]}, "own_bonds_Å": {"Ti1–Br2": 2.46, "Ti1–Br3": 2.49, "Ti1–N4": 1.87, "N4–H6": 1.03}, "bader_charge_e": -0.18, "bader_charges_e": {"Ti1": 1.66, "Br2": -0.62, "Br3": -0.65, "N4": -1.35, "H5": 0.43, "H6": 0.35}, "work_function_eV": {"clean": 3.17, "with_it": 3.8}, "d_band_centre_of_the_bonded_atoms_when_clean_eV": 0.79, "largest_move_of_a_slab_atom_Å": 0.18, "wavenumbers_cm-1": "1265i 37 53 71 85 97 110 197 227 294 333 436 542 630 716 1083 1376 3381", "structure_Å": "Ti1 0.00 0.00 1.99; Br2 2.33 0.42 2.69; Br3 -1.13 2.07 2.79; N4 -0.43 -1.82 2.06; H5 -1.41 -2.22 1.15; H6 -0.29 -2.50 2.81; Ti(s) -2.42 -0.29 -0.15; Ti(s) 0.32 -2.07 -0.04; Ti(s) -0.66 2.22 -0.06; Ti(s) 1.95 0.52 -0.06; N(s) -0.22 0.08 0.06; N(s) -1.93 -2.43 0.04"}}, "run_times": ["a search for a fragment's poses with the learned potential PET-MAD (102 atoms): 346 s on 16 vCPUs (AMD EPYC).", "a search for a step's saddles with the learned potential PET-MAD (102 atoms): 441 s on 16 vCPUs (AMD EPYC).", "rev-vdW-DF2 search for a saddle and its ends in our DFT code, with the learned potential PET-MAD choosing the steps (102 atoms): 319 s on 16 vCPUs (AMD EPYC).", "rev-vdW-DF2 relaxation of a slab in our DFT code (96 atoms): 72 s on 16 vCPUs (Intel Xeon).", "rev-vdW-DF2 single point on a slab in our DFT code, with a search for lower electronic states, 3 runs (96 to 102 atoms): 50 to 317 s each on 16 vCPUs (AMD EPYC, Intel Xeon).", "r²SCAN+rVV10 single point on a slab in our DFT code, with a search for lower electronic states, 2 runs (96 to 102 atoms): 131 to 316 s each on 16 vCPUs (AMD EPYC, Intel Xeon).", "optB88-vdW single point on a slab in our DFT code, with a search for lower electronic states, 2 runs (96 to 102 atoms): 43 to 105 s each on 16 vCPUs (AMD EPYC, Intel Xeon).", "RPBE single point on a slab in our DFT code, with a search for lower electronic states, 2 runs (96 to 102 atoms): 47 to 106 s each on 16 vCPUs (Intel Xeon).", "searches for saddles and their ends with a learned potential, and not DFT (102 atoms): 12 s on one shared H100.", "rev-vdW-DF2 force constants of an adsorbate by finite differences in our DFT code (102 atoms): 1,248 s on 16 vCPUs (Intel Xeon)."]}